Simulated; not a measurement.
{"formula": "Ba2NiWO6", "space_group": "Fm-3m", "property": "relaxed structure and ground state", "method": {"name": "BEEF-vdW", "program": "VASP 6.6.1", "in_general": "The crystal is relaxed with density functional theory in VASP, a plane-wave PAW code, using BEEF-vdW, a nonlocal van der Waals functional that was trained on molecules, solids and surfaces, with spin. DFT starts from a learned potential's guess (PET-MAD or PET-OMat) where that lies near the starting structure, and from the starting structure too where the guess goes far. A few collinear magnetic orders are tried wherever a moment survives, and the relaxation keeps the starting symmetry unless such an order lowers it. All this is at 0 K, for perfectly ordered crystals, without zero-point energy, spin–orbit coupling or a Hubbard U. VASP gives the energies, forces and stresses, and our own optimiser moves the atoms and the cell, with the stress corrected for the finite cutoff."}, "structure": {"cell": {"a": 8.172}, "sites": [["Ba", "8c", 0.25, 0.25, 0.25], ["Ni", "4a", 0, 0, 0], ["W", "4b", 0.5, 0.5, 0.5], ["O", "24e", 0.2619, 0, 0]], "relaxed_in": "BEEF-vdW", "starting_structure": "a measured one from the Crystallography Open Database", "before_relaxation": {"space_group": "Fm-3m", "cell": {"a": 8.064}, "sites": [["Ba", "8c", 0.25, 0.25, 0.25], ["Ni", "4a", 0, 0, 0], ["W", "4b", 0.5, 0.5, 0.5], ["O", "24e", 0.253, 0, 0]]}}, "values": {"volume_Å3_per_atom": 13.64, "density_g_per_cm3": 7.46, "formation_energy_eV_per_atom": -2.354, "band_gap_eV": 1.68, "least_direct_gap_eV": 1.71, "magnetic_order": "antiferromagnetic", "net_spin_moment_μB_per_formula_unit": 0.0, "largest_atomic_spin_moment_μB": 1.59}, "measured": ["Measured at an unlisted temperature: a = 8.064 Å (Nomura and Kawakubo, Journal of the Physical Society of Japan 17, 1771, 1962; COD 1541639). The relaxed volume is 4.1% larger. In the measured cell, the relaxed fractional coordinates put every atom within 0.08 Å of its measured place. One Ni atom's 6 nearest O in the measured crystal lie at a mean of 2.04 Å, and in the relaxed one the same atoms lie at a mean of 2.14 Å. One W atom's 6 nearest O in the measured crystal lie at a mean of 1.99 Å, and in the relaxed one the same atoms lie at a mean of 1.95 Å. Either the calculation or the measurement may be at fault, since published coordinates are often much less sure than the cell."], "notes_on_the_results": {"notes": ["Relaxed Ba₂NiWO₆: space group Fm-3m, 10 atoms in the primitive cell, 13.64 Å³ per atom, 7.46 g/cm³", "Neighbours: Ba has 12 O at 2.89 Å [BaO₁₂ cuboctahedron]. Ni has 6 O at 2.14 Å [NiO₆ octahedron]. W has 6 O at 1.95 Å [WO₆ octahedron]. O has 1 W at 1.95 Å, 1 Ni at 2.14 Å (W–O–Ni 180°) and 4 Ba at 2.89 Å. The shortest Ba–Ni distance is 3.54 Å and Ba–W 3.54 Å.", "Formation energy: −2.354 eV per atom, from bcc Ba (space group Im-3m), ferromagnetic fcc Ni (space group Fm-3m), bcc W (space group Im-3m) and O₂ molecules.", "Magnetism: antiferromagnetic, with no net moment. Spins are opposed in half of the Ni–Ni pairs at 5.78 Å and in all at 8.17 Å. The spins form alternating (111) layers, 4.7 Å apart. The moments within atomic spheres, whose radii are about 0.4 of each atom's shortest bond and so grow with it, are Ni ±1.59, O ±0.04 μB.", "This is the lowest state found from four collinear starts. On the structure relaxed from parallel spins, rougher runs with fewer k-points give the states these energies in meV per Ni, by the share of Ni–Ni pairs that are opposed: this order (half at 5.78 Å), −36; 2/3 at 5.78 Å, −1.0; parallel, 0; no moments, +872. With the full k-points, and relaxed only where that promised a gain, this state lies 37 meV per Ni below parallel spins. Relaxing this order promised next to no gain, so its structure is the one to which the parallel start relaxed. In the list, the state at +872 is a metal.", "Band gap (BEEF-vdW): 1.68 eV, indirect. The least direct gap is 1.71 eV. That is in the zone of the magnetic cell, which is twice as large as the crystal's primitive cell and folds its bands."]}, "run_times": {"this_calculation": ["VASP, BEEF-vdW single point, 5 runs (10 atoms): from 24 s (3×3×3 k-mesh, light settings) to 94 s (4×4×4 k-mesh, spin-polarised, light settings) on 16 vCPUs, summing to 4.6 min.", "VASP, BEEF-vdW single point, 3 runs (20 atoms, spin-polarised): from 1.9 min (32 k-points, light settings) to 8.1 min (108 k-points) on 32 vCPUs (AMD EPYC), summing to 13 min.", "The learned potential PET-OMat, finite-difference Hessian to precondition DFT's relaxation (10 atoms): 9 s on 4 vCPUs (Intel Xeon).", "VASP, BEEF-vdW relaxation (10 atoms, 4×4×4 k-mesh, spin-polarised, 4 steps): 3.4 min on 16 vCPUs (AMD EPYC).", "VASP, BEEF-vdW single point with band energies (20 atoms, 108 k-points, bands at 115 k-points, spin-polarised): 15 min on 32 vCPUs (AMD EPYC).", "Together these used 17 vCPU-hours."]}}